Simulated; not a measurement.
{"formula": "HfCoB3", "space_group": "Cmcm", "property": "orbital make-up of the electronic states", "method": {"name": "r²SCAN, with Löwdin's projections of the states", "program": "our DFT code", "known_error": "In our tests on 61 crystals, our DFT code and VASP agreed within 0.05 eV on a centre and 1 point on a share nine times in ten, but another choice of orbitals often changes a share by 10 to 60% of itself, and typically moves a centre by 0.1 eV, or by 0.3 for an early metal's d and 0.7 for a metal's p."}, "notes": ["Our DFT code projects the states on free atoms' orbitals, made orthogonal by Löwdin's method, and our own script averages over energy, so counts and shares are approximate.", "A shell's centre is the mean energy of the middle 80% of its filled states, over all its element's atoms, and its marks are the means around their 10% and 90% points. Its count includes its share of the bonds, so a formally empty shell has one too.", "Energies are from the Fermi level, and states are counted down to −12 eV, or −17 for Hf 5d and B 2p. A shell may have gaps between its marks, so its centre is a mean and needn't be a level. Weight in a distant band can pull a mark far out, and the centre too.", "Densities of states are of both spins, and are converged to about 5%, except beside narrow peaks and in dips. Those at the Fermi level are averaged over about 0.1 eV, so beside a steep edge they take in its tail.", "The rest of the states lies in shells that aren't named, such as most elements' outer s, or in no orbital, as between the atoms. Most metals' empty p shells aren't projected on, so their neighbours' counts and shares take in part of that weight.", "These states are calculated without spin–orbit coupling, which would split Hf 5d.", "The remaining notes are on the crystal's structure and ground state.", "r²SCAN puts the magnetic metals Cr, Fe and Co too low in energy beside many of their compounds, so one that has been made can seem unstable, most of all where that element is among its competing phases."], "structure": {"cell": {"a": 3.299, "b": 17.771, "c": 3.098}, "sites": [["Hf", "4c", 0, 0.0778, 0.25], ["Co", "4c", 0, 0.7939, 0.25], ["B", "4c", 0, 0.3683, 0.25], ["B", "4c", 0, 0.4745, 0.25], ["B", "4c", 0, 0.6826, 0.25]], "relaxed_in": "r²SCAN", "starting_structure": "a calculated one from the Alexandria database"}, "values": {"filled_shells": {"Hf 5d": {"electrons_per_atom": 3.1, "centre_eV": -4.38, "lower_mark_eV": -10.1, "upper_mark_eV": -1.2}, "Co 3d": {"electrons_per_atom": 7.8, "centre_eV": -2.09, "lower_mark_eV": -4.5, "upper_mark_eV": -0.6}, "B 2p": {"electrons_per_atom": 2.5, "centre_eV": -5.03, "lower_mark_eV": -9.6, "upper_mark_eV": -2.3}}, "states_at_the_fermi_level_per_eV_per_atom": 0.14, "mean_states_per_eV_per_atom_in_ranges_from_the_fermi_level": {"−1.5 to 0 eV": 0.54, "−0.3 to 0 eV": 0.16, "0 to 0.3 eV": 0.19, "0 to 1.5 eV": 0.28}, "shares_at_the_fermi_level_percent": {"Co 3d": 55, "Hf 5d": 21, "B 2p": 21, "the rest": 3}, "states_at_the_fermi_level_per_eV_per_atom_of_its_element": {"Hf 5d": 0.15, "Co 3d": 0.39, "B 2p": 0.05}}, "ground_state": {"method": "r²SCAN", "program": "our DFT code", "energy_above_hull_meV_per_atom": 94, "magnetic_order": "none"}, "notes_on_the_results": {"notes": ["Within 1.5 eV of the Fermi level the density of states, per eV and atom and averaged over about 0.1 eV, is highest (1.17) at −1.25 eV. It stays above half of that from −1.38 to −1.02 eV. Within 1.5 eV of the Fermi level it is lowest (0.13) at −0.05 eV."]}, "run_times": {"this_property": ["Our DFT code, r²SCAN single point with density of states (10 atoms, 11×11×11 k-mesh, 8,400-point k-mesh for the density of states): 33 s on 16 vCPUs (AMD EPYC)."]}}